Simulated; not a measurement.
{"formula": "Ca4Bi2Te", "space_group": "I-42d", "property": "vacancy", "of": {"defect": "Te vacancy", "charge": 0}, "method": {"name": "r²SCAN+rVV10 supercell, relaxed in a fixed cell", "program": "dft", "known_error": "In 25 pure metals the vacancy's energy was 0.3 eV from the measured one on average and up to 1.1 eV off, and five vacancies other than O's in compounds with a gap were 0.2 to 1.1 eV too low; no alloy or metallic compound was checked, and of magnetic compounds only two oxides, whose O vacancies were 0.3 and 0.9 eV too high."}, "notes": ["It is in a supercell of 70 atoms that repeats every 13.5 Å.", "In the compound the chemical potential of Te is at most its element's, and wherever it is lower, the vacancy costs less by as much.", "Only the neutral defect was calculated, though in a crystal with a gap a charged one may cost less.", "The values leave out spin–orbit coupling.", "The remaining notes are on the crystal's structure and ground state.", "Without spin–orbit coupling, the gap in r²SCAN+rVV10 of a compound of Pb, Bi or Po can be far wider than the real one, as it is in PbTe and Bi₂Te₃.", "With spin–orbit coupling a gap in r²SCAN+rVV10 is usually too narrow, so it needn't be nearer the real one than the gap without."], "values": {"formation_energy_with_its_atom_put_in_its_element_eV": 4.41, "the_same_with_no_atom_moved_eV": 4.44, "element_as": "trigonal Te (space group P3_121)", "change_of_net_moment_muB": 0.0}, "structure": {"cell": {"a": 9.551, "c": 9.551}, "sites": [["Ca", "16e", 0.0746, 0.1758, 0.3061], ["Bi", "8d", 0.369, 0.25, 0.125], ["Te", "4a", 0, 0, 0]], "relaxed_in": "r²SCAN+rVV10", "starting_structure": "a guess, made by putting other elements into another crystal's structure, and relaxing or resizing it with learned potentials"}, "ground_state": {"method": "r²SCAN+rVV10", "program": "dft", "energy_above_hull_meV_per_atom": 0, "magnetic_order": "none"}, "notes_on_the_results": {"notes": ["Relaxing moves the nearest atoms: 8 Ca by between 0.09 Å inwards and 0.05 Å outwards.", "The crystal's gap in r²SCAN+rVV10 is 1.45 eV, and the vacancy leaves 2.0 electrons in it, about 0.5 eV above the valence band.", "A learned potential (PET-OMat) gave DFT its first guess, and found no other low minimum by pushing the atoms around this vacancy."]}, "run_times": {"this_property": ["The learned potential PET-OMat, relaxations of a supercell with a vacancy (69 atoms, 1 defect position): 27 s on 16 vCPUs (AMD EPYC).", "r²SCAN+rVV10 relaxation in a fixed cell, 2 runs (4 k-points, 4 steps): 59 s (69 atoms) and 72 s (70 atoms) on 16 vCPUs (Intel Xeon).", "r²SCAN+rVV10 single point, 4 runs (69 atoms): from 48 s to 7.7 min (both of those: 4 k-points, spin-polarised) on 16 vCPUs (Intel Xeon), summing to 11 min.", "r²SCAN+rVV10 single point, 2 runs (14 atoms): 23 s (20 k-points) and 35 s (40 k-points) on 4 vCPUs (Intel Xeon).", "Together these used 3.6 vCPU-hours.", "Its runs, timed or not, include those on the perfect crystal, but not any shared ones behind its element's energy."]}}